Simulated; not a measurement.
{"formula": "LaZn2Sb2", "space_group": "P-3m1", "property": "electric field gradients and quadrupole couplings", "method": {"name": "r²SCAN+rVV10", "program": "dft", "known_error": "In our tests on 74 crystals, 83 quadrupole couplings of various elements lay typically 10% from the measured ones, and within 25% four times in five, though small ones can be far off."}, "notes": ["The gradients are for atoms at rest. Vzz is the tensor's principal value of largest size. A coupling is the size of eQVzz/h, for the isotope's tabulated quadrupole moment Q (Stone, IAEA, INDC(NDS)-0833, 2021).", "Spin–orbit coupling is left out, which can move the gradients at and beside Sb. In our tests it moved some heavy elements' by next to nothing, and Bi's in Bi₂Se₃ by over half."], "caution": "Some of these results are doubtful; see the notes after them.", "structure": {"cell": {"a": 4.62, "c": 7.043}, "sites": [["La", "1a", 0, 0, 0], ["Zn", "2d", "1/3", "2/3", 0.3378], ["Sb", "2d", "1/3", "2/3", 0.7241]], "relaxed_in": "r²SCAN+rVV10", "starting_structure": "a calculated one from the Alexandria database"}, "values": {"sites": {"La": {"Vzz_1e21_V_per_m2": 0.36, "asymmetry": 0.0, "isotope": "139La", "quadrupole_coupling_size_MHz": 1.78, "highest_NQR_line_MHz": 0.381}, "Zn": {"Vzz_1e21_V_per_m2": 0.06, "asymmetry": 0.0, "isotope": "67Zn", "quadrupole_coupling_size_MHz": 0.187, "highest_NQR_line_MHz": 0.056}, "Sb": {"Vzz_1e21_V_per_m2": -10.9, "asymmetry": 0.0, "Vzz_axis": "along c (towards a neighbouring Zn)", "isotope": "121Sb", "quadrupole_coupling_size_MHz": 143, "highest_NQR_line_MHz": 43.0}}}, "ground_state": {"method": "r²SCAN+rVV10", "program": "dft", "energy_above_hull_meV_per_atom": 93, "magnetic_order": "none"}, "notes_on_the_results": {"notes": ["By Löwdin's projections, Sb's p orbital along the axis of Vzz holds 1.47 electrons, and the two across it 1.39 each on average. These counts move charge from anions to cations, so they compare only between sites with like neighbours, and to about 0.03 electron. In our tests an imbalance of under 0.2 electron followed the gradient poorly.", "At La and Zn, a coarser mesh of k-points may change the gradient by up to a quarter, or by 0.04 × 10²¹ V/m² where it is small."]}, "run_times": {"this_property": ["r²SCAN+rVV10 single point with electric field gradients, 2 runs (5 atoms): 6 s (1,728 k-points) and 15 s (3,600 k-points) on 16 vCPUs.", "r²SCAN+rVV10 single point (5 atoms, 847 k-points): 28 s on 4 vCPUs (Intel Xeon).", "Together these used 7.5 vCPU-minutes."]}}